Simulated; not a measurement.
{"formula": "CaLa4Y4", "space_group": "P-1", "property": "Bader charges", "method": {"name": "r²SCAN, with Bader's analysis of the density", "program": "our DFT code", "known_error": "In our tests on over 100 crystals, our DFT code's and VASP's mean charges of an element differed by 0.01 e in the median, and by about 0.3 e at most, in perchlorates, where our DFT code's match a calculation with all the electrons."}, "notes": ["Sites are numbered by element in the order of the structure's list, and are given only where an element's atoms differ by 0.05 e or more.", "A Bader charge is not an oxidation state: in a salt it's usually smaller, and in an alloy it also counts how the atoms share the space.", "Our own script averages the atoms' charges, and gives any maximum of the density on a bond between two like atoms of a non-metal or metalloid to those atoms.", "Electrons between the atoms, as in an electride, count as an atom's unless the density has a maximum there."], "caution": "The crystal's structure or ground state is in some doubt; see the notes after the results.", "structure": {"cell": {"a": 6.917, "b": 9.382, "c": 10.836, "alpha": 105.4, "beta": 99.7, "gamma": 96.94}, "sites": [["Ca", "2i", 0.0022, 0.2598, 0.2575], ["La", "2i", 0.134, 0.3551, 0.6088], ["La", "2i", 0.2216, 0.9544, 0.3967], ["La", "2i", 0.3341, 0.0693, 0.7464], ["La", "2i", 0.4047, 0.6526, 0.9458], ["Y", "2i", 0.0587, 0.314, 0.9362], ["Y", "2i", 0.2678, 0.0292, 0.0635], ["Y", "2i", 0.3312, 0.5781, 0.2511], ["Y", "2i", 0.4578, 0.6909, 0.5949]], "relaxed_in": "r²SCAN", "starting_structure": "a calculated one from the Alexandria database"}, "values": {"mean_charges_e": {"Ca": 1.0, "La": -0.1, "Y": -0.15}, "charges_of_unlike_sites_e": {"La1": -0.01, "La2": 0.08, "La3": -0.4, "La4": -0.08, "Y1": 0.08, "Y2": -0.12, "Y3": -0.59, "Y4": 0.03}, "mean_basin_volumes_Å3": {"Ca": 19.5, "La": 40.1, "Y": 37.3}}, "ground_state": {"method": "r²SCAN", "program": "our DFT code", "energy_above_hull_meV_per_atom": 55, "magnetic_order": "antiferromagnetic"}, "notes_on_the_results": {"notes": ["The remaining notes are on the crystal's structure and ground state.", "DFT often gives a metal weak moments that the real one lacks, so this one's may not be real."]}, "run_times": {"this_property": ["Our DFT code, r²SCAN single point with Bader charges, with its SCF unconverged (36 atoms, 84 k-points, spin-polarised): 37 min on 16 vCPUs (Intel Xeon).", "Our DFT code, r²SCAN single point with Bader charges (36 atoms, 84 k-points, spin-polarised): 52 min on 32 vCPUs (Intel Xeon).", "Together these used 37 vCPU-hours."]}}